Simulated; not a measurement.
{"film": "amorphous In–Ga–Zn oxide (In:Ga:Zn = 2:1:3)", "defect": "an oxygen vacancy", "method": "Plane-wave PAW DFT in VASP 6.6.1, with the potentials In_d, Ga_d_GW, Zn, O and H, at 450 eV, in a periodic amorphous cell of about 72 metal atoms, made self-consistent at the one k-point (¼, ¼, ¼). Each run begins with a rough one in PBEsol, which in a charged cell gives a BRMIX warning, as it starts from neutral atoms. Every run is a single point at a structure that r²SCAN relaxed in our DFT code, in a cell that a learned potential had quenched. A defect's structure is a minimum from a search about one site. It needn't be the lowest there, nor its charge the stable one. The cell has one defect for about 100 O, and a uniform background cancels any charge. Its O are matched to the perfect film's by the least movement, which also names any vacant site, and a distance from the defect is from the nearest of that site and its H. The O K edge is the absorption of X-rays by one O's 1s electron, in the dipole approximation, as the mean of three polarisations. The cell is made self-consistent, without spin, with a whole 1s electron or half of one taken from that O and from the cell, in the meta-GGA r²SCAN or LAK. With that density held, the empty levels are found at four special k-points. A line's energy is its level, plus the cost in total energy of the whole hole in the same functional, plus one constant for each method, which puts crystalline ZnO's highest peak at 537.6 eV, the median of seven published spectra, which span 1.1 eV. Lines are Gaussians, 1 eV wide at half height, and there are no vibrations or excitations of a second electron. Everything is for 528 to 548 eV. The edge is where the cross-section first reaches 0.25 Mb, the mean energy is weighted by it, and a peak is a maximum that stands out by 3% of the highest. An initial-state shift is the depth of r²SCAN's 1s level with no hole, less the mean in the perfect cell. For that, the levels of the half of the atoms that lie furthest from the defect are aligned with the perfect cell's. The O is the hydroxyl's, or at a vacancy the one within 4 Å whose level the vacancy changes most, up or down. It's compared with the O at the same site of the perfect film. A film's spectrum would be the mean over all its O. In, Ga and Zn count as bonded to O within 2.65, 2.35 and 2.5 Å, and to H within 2.45, 2.2 and 2.25, and H to O within 1.3.", "film's_making": "The film is modelled by 7 cubic, periodic and stoichiometric cells of 162 atoms, with no surface and no hydrogen of their own. A learned potential cooled each from a melt, at 10 K/ps from 1,900 to 700 K, at no pressure. 3 more of this film's cells were dropped for beginning to crystallise. r²SCAN relaxed the cells to zero pressure, though a cube keeps a shear stress of about 1 GPa, and aged them: it put a vacancy (neutral, and +2) or a proton at each O, or a hydride beside each metal atom, relaxed, undid that and relaxed again, and kept any form that was over 0.04 eV lower with no O–O or metal–metal bond. A wider search can still find lower ones. A sputtered or ALD film isn't made so, and its structure may differ.", "known_errors": "At three sites in r²SCAN with a whole hole, a 3×3×3 mesh in place of the four k-points changed the cross-section by 1% on average, and moved the edge and peaks by at most 0.1 eV, though a faint peak can come or go. No larger cell was tried, and no second code has repeated a spectrum.", "lab_check": "Six measured peaks of crystalline β-Ga₂O₃, In₂O₃ and Mg(OH)₂ were compared with our nearest ones. On the scale that we had fixed beforehand, from the highest peaks of ZnO and MgO, r²SCAN's with a whole hole were 1.0 eV off on average, or 30% of the peaks' spacing, which misses our bar of 15%. That matched different peaks of MgO, so after seeing the spectra we set the scale here on ZnO alone. On it the miss is 0.5 eV (15%) with a whole hole in either functional, which is no fresh test. Half a hole does as well on the oxides, but gives no separate first peak in the hydroxide. The heights weren't checked, and we found no measured spectrum of a film like these or of a defect.", "series": "O K edges: oxygen vacancies in amorphous In–Ga–Zn oxide (In:Ga:Zn = 2:1:3)", "cell": {"name": "cell 2, site 161", "atoms_with_no_defect": "In24 Ga12 Zn36 O90", "side_Å": 12.63, "film's_density_g/cm³": 6.06}, "charge": "0", "metals_about_the_vacant_site_in_the_perfect_film": "InGa2Zn", "atoms_within_4_Å_of_the_defect_or_described_below,_by_their_numbers_in_this_cell,_xyz_in_Å": "the vacant site: 0.00 0.00 0.00; Ga 34: -0.49 -1.40 -0.44; In 18: 0.66 -0.14 1.82; Zn 53: -1.62 1.20 0.09; Ga 25: 2.26 0.05 -0.90; O 123: 1.10 -0.28 -2.28; O 107: -1.21 0.99 2.14; O 117: 2.51 -0.56 0.77; O 160: -0.99 2.03 -1.65; O 115: -1.66 -1.20 -1.96; O 86: 2.19 1.94 -0.74; O 147: -1.76 -2.39 0.68; O 142: 0.62 -2.77 -1.11; In 21: -0.91 0.51 -3.05; O 143: -3.38 0.13 -0.01; O 104: 0.73 -2.13 2.54; O 148: 1.85 1.39 2.68; In 16: 0.64 3.29 -1.21; O 131: 0.29 3.54 0.81; Zn 59: 1.22 -2.12 -2.92; In 2: -3.29 -1.17 1.64; O 150: -2.71 2.77 0.51; Zn 56: -0.94 -2.92 2.43; In 12: 2.27 2.90 1.35", "about_this_form": ["In r²SCAN this form's highest filled level lies 0.3 to 0.7 eV under the conduction edge. "], "O": "atom 117", "is": "the most changed O within 4 Å", "neighbours_(and_how_many_O_each_metal_has)": "Ga at 1.79 Å (4 O), In at 2.13 Å (5 O), In at 2.17 Å (4 O)", "from_the_defect_Å": 2.68, "in_the_perfect_film": "Ga at 1.82 Å (5 O), In at 2.09 Å (5 O), In at 2.17 Å (5 O)", "moved_from_there_Å": 0.2, "initial-state_shift_in_r²SCAN_eV": -0.3, "of_which_the_change_from_the_perfect_film_eV": 0.31, "absorption_in_the_perfect_film": {"cross-section_in_Mb_at_every_0.5_eV_from_528_eV": {"r²SCAN, whole hole": "0.00 0.00 0.00 0.00 0.01 0.02 0.07 0.19 0.41 0.69 0.87 0.79 0.67 0.64 0.63 0.63 0.63 0.56 0.56 0.72 0.77 0.76 0.82 0.74 0.58 0.50 0.53 0.56 0.54 0.48 0.42 0.43 0.47 0.47 0.45 0.40 0.38 0.38 0.37 0.35 0.33", "r²SCAN, half a hole": "0.00 0.00 0.00 0.01 0.02 0.06 0.13 0.24 0.43 0.64 0.72 0.71 0.77 0.84 0.79 0.73 0.65 0.54 0.62 0.78 0.84 0.93 0.93 0.81 0.69 0.66 0.71 0.74 0.69 0.59 0.54 0.54 0.53 0.53 0.52 0.50 0.49 0.46 0.42 0.39 0.38", "LAK, whole hole": "0.00 0.00 0.00 0.00 0.01 0.03 0.08 0.22 0.45 0.71 0.84 0.76 0.64 0.61 0.60 0.60 0.60 0.55 0.55 0.71 0.76 0.74 0.78 0.71 0.55 0.47 0.49 0.54 0.52 0.47 0.42 0.43 0.46 0.47 0.44 0.39 0.37 0.37 0.36 0.34 0.33"}, "peaks_in_eV_(and_Mb)": {"r²SCAN, whole hole": "533.0 (0.87), 539.0 (0.82), 541.5 (0.56), 544.3 (0.47)", "r²SCAN, half a hole": "534.5 (0.84), 538.7 (0.95), 541.5 (0.74)", "LAK, whole hole": "533.0 (0.84), 537.8 (0.77), 539.0 (0.79), 541.6 (0.54), 544.3 (0.47)"}, "edge_eV": {"r²SCAN, whole hole": 531.66, "r²SCAN, half a hole": 531.53, "LAK, whole hole": 531.58}, "mean_energy_eV": {"r²SCAN, whole hole": 538.87, "r²SCAN, half a hole": 539.09, "LAK, whole hole": 538.85}}, "absorption_with_the_defect": {"cross-section_in_Mb_at_every_0.5_eV_from_528_eV": {"r²SCAN, whole hole": "0.00 0.00 0.00 0.00 0.01 0.03 0.09 0.22 0.45 0.78 1.01 0.86 0.62 0.55 0.61 0.63 0.63 0.59 0.57 0.72 0.82 0.81 0.81 0.69 0.53 0.45 0.45 0.49 0.49 0.43 0.38 0.38 0.38 0.35 0.34 0.34 0.33 0.34 0.35 0.34 0.34", "r²SCAN, half a hole": "0.00 0.00 0.00 0.01 0.04 0.08 0.16 0.27 0.48 0.76 0.91 0.83 0.71 0.74 0.78 0.77 0.70 0.57 0.61 0.81 0.94 1.03 0.98 0.80 0.65 0.61 0.63 0.65 0.61 0.52 0.49 0.46 0.42 0.40 0.41 0.39 0.39 0.39 0.37 0.36 0.39", "LAK, whole hole": "0.00 0.00 0.00 0.00 0.01 0.04 0.11 0.25 0.48 0.80 1.00 0.82 0.59 0.53 0.58 0.59 0.60 0.57 0.57 0.71 0.80 0.79 0.79 0.66 0.49 0.42 0.43 0.48 0.48 0.42 0.38 0.38 0.38 0.35 0.33 0.32 0.32 0.33 0.33 0.33 0.34"}, "peaks_in_eV_(and_Mb)": {"r²SCAN, whole hole": "533.0 (1.01), 535.8 (0.64), 538.0 (0.82), 541.7 (0.50)", "r²SCAN, half a hole": "533.0 (0.91), 535.1 (0.78), 538.6 (1.04), 541.5 (0.65)", "LAK, whole hole": "533.0 (1.00), 536.0 (0.60), 538.0 (0.80), 541.8 (0.49)"}, "edge_eV": {"r²SCAN, whole hole": 531.57, "r²SCAN, half a hole": 531.42, "LAK, whole hole": 531.5}, "mean_energy_eV": {"r²SCAN, whole hole": 538.51, "r²SCAN, half a hole": 538.64, "LAK, whole hole": 538.48}}, "change_from_the_perfect_film_eV": {"edge": {"r²SCAN, whole hole": -0.09, "r²SCAN, half a hole": -0.11, "LAK, whole hole": -0.08}, "mean energy": {"r²SCAN, whole hole": -0.36, "r²SCAN, half a hole": -0.45, "LAK, whole hole": -0.37}}, "run_times": ["r²SCAN ground state, with core levels and field gradients, in VASP, 2 runs (161 to 162 atoms): 601 to 1,687 s each on 16 vCPUs (AMD EPYC, Intel Xeon).", "r²SCAN single point with a core hole, and its absorption at that density, in VASP, 2 runs (161 to 162 atoms): 1,208 to 1,802 s each on 16 vCPUs (AMD EPYC).", "r²SCAN single point with half a core hole, and its absorption at that density, in VASP, 2 runs (161 to 162 atoms): 1,207 to 1,861 s each on 16 vCPUs (AMD EPYC).", "LAK single point with a core hole, and its absorption at that density, in VASP, 2 runs (161 to 162 atoms): 1,313 to 1,769 s each on 16 vCPUs (AMD EPYC, Intel Xeon).", "LAK ground state, with core levels and field gradients, in VASP, 2 runs (161 to 162 atoms): 448 to 694 s each on 16 vCPUs (AMD EPYC)."]}